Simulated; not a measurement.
{"compound": "Ni(C12H15N2Si)2", "formula": "C24H30N4NiSi2", "g_per_mol": 489.4, "ligands_with_charges_guessed_from_their_bond_lengths": {"C12H15N2Si": "C[Si](C)(C)[N-]c1cccc2cccnc12, bound by 2 N"}, "crystal": "The start is a measured structure (Marsh, 2004, doi:10.1107/S0108768104003878; COD 2102443). As it's used here, it's in C2/c and is made of molecules, with 4 C24H30N4NiSi2 in a primitive cell.", "method": "Plane-wave PAW DFT in VASP 6.6.1, at 520 eV, without spin–orbit coupling. rev-vdW-DF2 relaxed the crystal, with its cell and in its starting symmetry unless a mode at Γ proved clearly unstable, and the free molecule. r²SCAN-D4, r²SCAN+rVV10 and, in all but the dearest crystals, PBE0-D4 are single points on those structures. The compound is taken to stay this crystal and to evaporate whole: melting, other crystal forms, the loss of a ligand and decomposition weren't calculated, so a value doesn't show that it can be sublimed. Each molecule is in a cube that keeps it over 9 Å from its images, with a dipole correction. The crystal's k-mesh is 2×2×1 for its energies, in a primitive cell of 11.8×11.8×18.1 Å, and repeats over at least 10.5 Å for its relaxation. This crystal has no PBE0-D4, as it would probably have taken over 10 hours on the one machine of 32 CPUs that a run has. No larger or smaller molecule was tried in the vapour. Its vibrations weren't calculated, so it has no vapour pressure, and the crystal's stability is untested.", "known_errors": ["In a check against measurements, rev-vdW-DF2 met our marks for enthalpies and temperatures, but missed our mark for changes between like compounds. They're mostly halides, carbonyls, cyclopentadienyls and β-diketonates, with no amide or alkoxide. Some vibrations, single points and gases' shapes were redone after its first scores.", "On 69 measured crystals the enthalpy's mean error was 13% in rev-vdW-DF2, 13% in r²SCAN-D4, 19% in r²SCAN+rVV10 and 11% in PBE0-D4, with biases of +8%, +3%, +17% and +3%. Part of that is the measurements', as two of one compound differ by 13% on average, in the 39 that have several. In rev-vdW-DF2 the change between 92 like pairs was off by 14 kJ/mol (81% of its mean size), with the right sign in 40 of the 53 changes of 10 kJ/mol or more.", "On 29, the kelvins at which a measured pressure is reached were off by 8%, 12%, 8% and 12%, in that order of methods, and the pressures by a mean 1.0, 1.6, 1.0 and 1.7 powers of ten. For the 16 metal-organics, hypothetical packings included, log10 of the calculated pressure over the measured one averaged +1.2, +1.9, +0.1 and +2.4, and 9 M(acac)3's entropies of sublimation were 12 to 20% too high, which r²SCAN+rVV10's high enthalpies offset.", "Hypothetical packings were off by 24% in 25 enthalpies and 15% in 6 temperatures, in rev-vdW-DF2. The worst temperature, ZrBr4's, was off by -44%.", "A second DFT program, our DFT code, repeated 44 early crystals' static energies on the same structures. It differed by a mean 1.5% in r²SCAN+rVV10, but was always lower in rev-vdW-DF2: by 4 to 7% for compounds with carbon, and by up to 18% for halides.", "In small crystals, 680 eV (six tested) or finer grids (five) moved the static energies by 0.6% at most. Another 3 Å on the least vacuum and the mesh's least repeat (eleven) moved them by up to 0.3%, or 2% in SbI3. A larger cell for the vibrations moved six crystals' entropies by up to 1.6%, and their lowest optical modes by up to 7%, but in 39 whose first cell had forces of over 0.04 eV/Å it moved the entropy by up to 6%, and in 17 of those a low mode by 10 to 58%. ", "For a random 30 early molecules of over 35 atoms, a longer search of the gas's shapes, from another seed, gained at most 0.6 kJ/mol (0.3% of the static energy). "], "spin": {"net_unpaired_electrons": "2", "about": "The lowest that was found in r²SCAN, for the molecule in its starting shape. It's held in both phases, with the crystal's molecules parallel.", "others_in_kJ_per_mol_above_it": {"0": 110}}, "sublimation": [{"change": "Ni(C12H15N2Si)2, crystal → Ni(C12H15N2Si)2, gas", "static_energy_kJ_per_mol": {"rev-vdW-DF2": 157.8, "r²SCAN-D4": 153.2, "r²SCAN+rVV10": 165.8, "range": "12.6 kJ/mol, 8% of their mean size"}, "enthalpy_at_298_K_kJ_per_mol_guessed_as_2RT_less": {"rev-vdW-DF2": 152.8, "r²SCAN-D4": 148.2, "r²SCAN+rVV10": 160.8, "range": "12.6 kJ/mol, 8% of their mean size"}}], "parts_of_the_first_static_energy_kJ_per_mol": {"parting_the_rigid_molecules_in_rev-vdW-DF2": 165.9, "their_relaxing_in_the_gas_in_rev-vdW-DF2": -8.1, "the_D4_term_of_r²SCAN-D4": 106.3}, "in_rev-vdW-DF2": {"mean_bonds_Å": {"measured": {"Ni–N": 1.963}, "relaxed_crystal": {"Ni–N": 1.951}, "gas": {"Ni–N": 1.946}}, "crystal": {"density_g_per_cm3": 1.315, "short_contacts_between_molecules_Å": {"C···H": 2.72, "H···H": 2.17, "C···C": 3.38, "Ni···C": 4.32}, "space_group": "C2/c", "hall_symbol": "-C 2yc", "cell_Å_and_degrees": [18.23, 14.972, 18.113, 90.0, 90.919, 90.0], "fractional_sites": "Ni 0.5000 0.2783 0.2500; Ni 0.5000 0.9012 0.2500; Si 0.5649 0.4106 0.3694; Si 0.6194 0.7707 0.1874; N 0.4174 0.2061 0.2870; N 0.5018 0.3267 0.3480; N 0.5371 0.9743 0.3341; N 0.5983 0.8545 0.2508; C 0.3784 0.2707 0.5049; C 0.3344 0.2055 0.4729; C 0.3033 0.1180 0.3583; C 0.3180 0.1009 0.2849; C 0.4342 0.3145 0.4659; C 0.3454 0.1821 0.3980; C 0.3759 0.1467 0.2507; C 0.4025 0.2254 0.3589; C 0.4489 0.2924 0.3921; C 0.1266 0.9226 0.2881; C 0.1242 0.8830 0.4528; C 0.5155 0.5194 0.3847; C 0.7562 0.9177 0.3752; C 0.7242 0.9839 0.4175; C 0.6086 0.0664 0.4487; C 0.5348 0.0800 0.4336; C 0.7165 0.8702 0.3206; C 0.6486 0.0036 0.4067; C 0.5007 0.0327 0.3752; C 0.6093 0.9574 0.3499; C 0.6426 0.8902 0.3044; C 0.6264 0.6601 0.2365; C 0.5421 0.7685 0.1178; C 0.7072 0.7916 0.1360; H 0.3698 0.2888 0.5627; H 0.2915 0.1725 0.5041; H 0.2590 0.0828 0.3863; H 0.2861 0.0523 0.2528; H 0.4673 0.3653 0.4938; H 0.3893 0.1351 0.1929; H 0.0963 0.9430 0.2378; H 0.1543 0.8590 0.2761; H 0.1695 0.9730 0.2994; H 0.1723 0.9277 0.4540; H 0.5958 0.3911 0.5056; H 0.6447 0.3138 0.4498; H 0.9771 0.0149 0.4309; H 0.4834 0.5382 0.3350; H 0.5546 0.5740 0.3964; H 0.8141 0.9010 0.3845; H 0.7559 0.0200 0.4596; H 0.6365 0.1035 0.4931; H 0.5025 0.1274 0.4654; H 0.7443 0.8180 0.2895; H 0.4427 0.0422 0.3613; H 0.5729 0.6405 0.2591; H 0.1661 0.1639 0.2829; H 0.1447 0.1066 0.1992; H 0.5367 0.8333 0.0893; H 0.4889 0.7540 0.1433; H 0.5522 0.7170 0.0757; H 0.7130 0.8626 0.1209; H 0.7068 0.7518 0.0846; H 0.7567 0.7722 0.1679"}, "gas": {"Ni(C12H15N2Si)2": {"search": "The learned potential OrbMol-v2 relaxed 16 shaken starts, with any groups turned, and no other isomer tried. DFT relaxed the shape that it has in the crystal's start, and the potential's lowest. They ended within 0.3 kJ/mol.", "ligand_atoms_at_bonding_distance": "Ni has 4 N", "dipole_D_in_r²SCAN": 3.46, "structure_Å": "Ni 0.045 0.083 0.156; Si -2.778 -0.278 -1.254; Si 1.834 -1.440 -1.983; N 0.085 -0.700 1.969; N 0.608 1.961 0.405; N -1.719 -0.660 0.085; N 1.391 0.065 -1.207; C -3.300 -2.999 2.553; C 3.299 2.998 -2.556; C -2.350 -3.003 3.561; C 2.897 3.998 -1.686; C -0.129 -2.143 4.352; C 1.486 4.610 0.297; C 0.977 -1.355 4.094; C 0.586 4.198 1.262; C -3.149 -2.242 1.375; C 2.836 1.672 -2.449; C -1.177 -2.224 3.402; C 1.979 3.683 -0.653; C 1.055 -0.644 2.883; C 0.162 2.857 1.286; C -1.021 -1.463 2.209; C 1.505 2.344 -0.549; C -2.011 -1.444 1.163; C 1.930 1.296 -1.441; C -1.938 1.052 -2.280; C -4.429 0.404 -0.648; C -3.066 -1.795 -2.336; C 0.961 -2.828 -1.067; C 3.692 -1.744 -1.878; C 1.280 -1.454 -3.786; H -4.203 -3.604 2.668; H 4.002 3.238 -3.357; H -2.488 -3.595 4.467; H 3.271 5.019 -1.785; H -0.206 -2.709 5.284; H 1.823 5.649 0.256; H 1.796 -1.279 4.811; H 0.193 4.895 2.003; H -3.931 -2.284 0.616; H 3.187 0.930 -3.167; H 1.919 -0.020 2.640; H -0.557 2.497 2.026; H -0.960 0.721 -2.664; H -1.772 1.968 -1.690; H -2.573 1.318 -3.142; H -5.043 0.731 -1.503; H -5.017 -0.330 -0.076; H -4.266 1.279 0.002; H -3.541 -2.620 -1.782; H -2.112 -2.172 -2.739; H -3.717 -1.548 -3.191; H -0.133 -2.710 -1.084; H 1.275 -2.871 -0.011; H 1.209 -3.798 -1.531; H 3.939 -2.740 -2.282; H 4.284 -1.002 -2.433; H 4.025 -1.717 -0.828; H 0.187 -1.329 -3.858; H 1.541 -2.411 -4.267; H 1.745 -0.646 -4.372"}}}, "run_times": ["r²SCAN single point on a molecule, to choose its spin, in VASP, 2 runs (61 atoms): 317 to 569 s each on 16 vCPUs (AMD EPYC, Intel Xeon).", "rev-vdW-DF2 relaxation of a crystal and its cell in VASP (244 atoms): 2,927 s on 32 vCPUs (AMD EPYC).", "single points on a crystal, up to r²SCAN+rVV10, in VASP (244 atoms): 5,422 s on 32 vCPUs (AMD EPYC).", "rev-vdW-DF2 single point on a molecule in its crystal's shape, in VASP, 2 runs (61 atoms): 844 to 1,315 s each on 16 vCPUs (AMD EPYC, Intel Xeon).", "a search of a molecule's shapes, with the learned potential OrbMol-v2 (61 atoms): 78 s on 8 vCPUs (Intel Xeon).", "rev-vdW-DF2 relaxation of a molecule in VASP, 2 runs (61 atoms): 2,043 to 2,377 s each on 16 vCPUs (AMD EPYC).", "single points on a molecule, up to r²SCAN+rVV10, in VASP (61 atoms): 2,216 s on 16 vCPUs (Intel Xeon).", "single points on a molecule, up to PBE0, in VASP (61 atoms): 2,014 s on 16 vCPUs (AMD EPYC)."]}